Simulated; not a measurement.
{"formula": "HfMnGe", "space_group": "Pnma", "property": "magnetocrystalline anisotropy and orbital moments", "method": {"name": "r²SCAN with spin–orbit coupling, in the projected form, by second variation, summed by tetrahedra, without the spins' canting", "program": "dft", "known_error": "On 20 ferromagnetic metals in our tests, given their measured structures and orders, it had the measured easy direction for 16 and the anisotropy constant within a factor of two for 10, but another order can reverse its sign. r²SCAN has no unique form for spins that can tilt. On 60 random magnets with small cells, in the DFT code but with smearing, older PAW data and coarser k-meshes, the spin–orbit part in its multicollinear form, which we trust less, differed from the projected form's by a median of 21%, and had the other sign for 6."}, "notes": ["In the calculated order, spins are opposed in all of the Mn–Mn pairs at 2.87 Å and in none at 3.87 Å. The real crystal's pattern can be another.", "With so heavy an element, second variation can be a third off a self-consistent result.", "The anisotropy is for 0 K, and includes the dipolar energy. We haven't tested the orbital moments against measurements.", "The remaining notes are on the crystal's structure and ground state.", "r²SCAN can give a metal moments that are too large, or that the real one lacks, and can choose the wrong order.", "r²SCAN's large moments on Mn made several metals' volumes over 5% too large in our tests."], "caution": "The crystal's structure or ground state is in some doubt; see the notes after the results.", "structure": {"cell": {"a": 6.55, "b": 3.872, "c": 7.801}, "sites": [["Hf", "4c", 0.0273, 0.25, 0.1749], ["Mn", "4c", 0.1452, 0.25, 0.5599], ["Ge", "4c", 0.2673, 0.25, 0.8698]], "relaxed_in": "r²SCAN", "starting_structure": "a calculated one from the Open Quantum Materials Database"}, "values": {"anisotropy_constant_MJ_per_m3": 0.68, "anisotropy_energy_meV_per_magnetic_atom": 0.21, "easy_axis": "c", "hard_axis": "b", "direction_is_clear_of_the_k_point_error": true, "orbital_moments_μB": {"spins along c": {"Hf": -0.017, "Mn": 0.013}, "spins along a": {"Hf": -0.012, "Mn": 0.019}}}, "ground_state": {"method": "r²SCAN", "program": "dft", "energy_above_hull_meV_per_atom": 9, "magnetic_order": "antiferromagnetic"}, "notes_on_the_results": {"notes": ["Spin–orbit coupling is added to the collinear state by second variation. In r²SCAN the spin moments within atomic spheres are Hf ±0.12, Mn ±3.32 μB.", "The easiest direction is c. Spins along a cost 0.209 meV per magnetic atom more, and along b, the hardest, 0.443. The barrier between the first two is K = 0.68 MJ/m³, to within about 0.03 from the k-points and how they are summed.", "In meV per magnetic atom, the energy along a less that along c is made of +0.195 from spin–orbit coupling in second variation with smearing, −0.001 from removing the smearing and +0.015 from the dipolar fields between the atoms (without a sample's shape). Half the change in each element's spin–orbit energy is Hf +0.201, Mn +0.004, Ge −0.038. That splits what two elements cause together equally between them, and would add up to the first part if second order were exact.", "Orbital moments are means over a site's atoms, projected on orthogonalised (Löwdin) atomic orbitals, in second variation, and positive where parallel to the atom's spin.", "The dipolar part is summed over the spin density of the run without spin–orbit coupling. It leaves out each atom's field on itself, taking an atom to be all the points that lie nearest to it. With touching spheres as the atoms, it would be +0.013 meV per magnetic atom, in place of +0.015.", "In its projected form, r²SCAN sees the spin density only along the direction that is being tested, so a tilt of the spins away from that direction has no exchange field. Symmetry lets the spins cant when they lie along some of these directions. The projected form leaves out the energy of that canting, which can exceed the whole anisotropy, and reverse its sign.", "The finest k-mesh has 6,750 points. The directions' energies are summed on it by tetrahedra, which have no smearing but converge more slowly with the k-mesh. The density, the spin and orbital moments and the elements' shares have a Gaussian smearing of 0.1 eV. The PAW data and the cutoff, of 528 eV, are the defaults of the DFT code.", "The remaining notes are on the crystal's structure and ground state.", "The crystal lies 9 meV per atom above another structure of this formula, one from the Materials Project in space group P-62m.", "Against the structure on which the magnetic orders were first compared, the lowest one's relaxation strains the crystal by up to 2.3% and shifts atoms by up to 0.09 Å."]}, "run_times": {"this_property": ["r²SCAN single point (12 atoms, 250 k-points, spin-polarised): 32 s on 8 vCPUs (Intel Xeon).", "NumPy and SciPy, dipolar sum over the spin density: 4 s on 8 vCPUs (Intel Xeon).", "r²SCAN single point with force-theorem magnetic anisotropy, continued from the converged state, 2 runs (12 atoms, 250 k-points, spin-polarised): 6.8 min (2,000-point k-mesh for the non-self-consistent bands) and 15 min (6,750-point k-mesh for the non-self-consistent bands) on 8 vCPUs (Intel Xeon).", "Together these used 3.0 vCPU-hours."]}}